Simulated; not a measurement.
{"material": "amorphous SiO₂/largely crystalline HfO₂ with an oxide layer of Bi, at 10.9×10¹⁴ cations/cm²", "family": "thinner and thicker dipole layers between amorphous silica and largely crystalline hafnia", "design": {"dopant": "Bi", "codopant": null, "share": 50, "cations": 12}, "added_cations_1e14_per_cm2": {"Bi": 10.88}, "method": "Learned potentials made this structure. NEP89 quenched the two films, and PET-MAD relaxed them, and then, with every mass set to 25 u, melted the middle of the stack at 5000 K, held it at 3200 K for 4.5 ps, cooled it to 1400 K in 9 ps and then to 100 K, and relaxed it. r²SCAN at 500 eV (PAW, Γ point, dipole correction) then relaxed it for up to 12 steps, towards 0.12 eV/Å. Atoms tagged 0 stayed where the potentials put them, and those tagged 2 moved as one body. The undoped stacks' and crystalline oxides' values were calculated beforehand in the DFT code, with the same PAW files. A threshold shift is the vacuum step of a blank, which is the same stack with a layer of HfO₂, less this stack's. The blank's layer has as many cations as this one. What HSE06 adds to the blank is taken from a blank with eight. No cell was tested for whether bonds still join the silica to the hafnia.", "check_against_measurements": "At this dose the method failed its check. With La, Al and Y, mean shifts from the blank were 0.37 V off, where predicting no shift gives 0.29, though the three came out in the measured order. From the stack with no layer, which wasn't the check's zero, they were 0.20 V off. The measured values were interpolated or scaled from other doses, and the other elements and quantities are unchecked at this one. No measured shift was compared for Bi.", "limits": "There is no silicon channel, gate metal or fixed charge, and the layer was put at the interface by hand. The potentials have no explicit long-range electrostatics. PET-MAD's energies favour large dipoles more than r²SCAN's do, so it probably exaggerates differences between layers. The slab's free faces can set its gap. The melt's height is fixed by an assumed volume for each oxide, which the added thickness mostly repeats.", "note": "This is one small glass. Its step scatters from glass to glass by 0.6 to 1.2 V, depending on the layer, so only the mean of many is a prediction. A state's shares are as the DFT code divides it among the atoms, and another division would give other shares.", "zero_of_the_shifts": "The blank only adds HfO₂ to HfO₂, which should shift nothing, yet its vacuum step lies 0.41 ± 0.05 V from that of the stack with no layer, for an unknown cause. So the zero of these shifts is unsure by about that much, and those from the blank were mostly more negative than the measured ones.", "threshold_shift_of_all_cells_V": {"mean": -0.987, "standard_error": 0.062, "cells": 127, "mean_from_the_stack_with_no_layer": -0.577}, "r2SCAN": {"vacuum_step_hafnia_less_silica_eV": -0.702, "slab_gap_eV": 2.905, "highest_filled_state_shares": {"O": 0.78, "Si": 0.0, "Hf": 0.04, "Bi": 0.18}, "lowest_empty_state_shares": {"O": 0.45, "Si": 0.02, "Hf": 0.01, "Bi": 0.52}, "threshold_shift_V": -0.637, "largest_force_left_eV_per_angstrom": 0.146, "dopants": {"Bi": {"effective_coordination_number": 3.81, "oxygen_bond_angstrom": 2.205, "share_of_its_oxygens_on_Si": 0.35, "share_of_its_oxygens_on_Hf": 0.53}}, "Si_O_Si_bridges": 41, "oxygens_on_one_Si": 14, "O_O_bonds": 0}, "structure_from_the_learned_potentials": {"cell_angstrom": [10.5, 10.5, 31.0], "elements": "O O O O O O O O O O Si O O Si O Si O Si Si Si O O Si O Si Si O O O O O O O O O Si Si Si Si O O O O Si Si Si Si O O O O O O Si O Si Si Si O Si Si O O O Si O O O O O O O Hf O O Hf O O O Hf Hf O Hf O Hf Hf Hf Hf O Hf O O Hf O O O Hf Hf Hf O O O O O O O O O O O O Hf Hf O Hf Hf O O O Hf O O Hf O O O O O Hf O O O O O O Hf O O Hf O O O O Hf O O Bi Bi O O Bi Bi Bi O O O O O O O Bi Bi O O Bi O Bi Bi Bi O Bi O O O", "tags": "000000101001100110010111001110000001011111110011010100101011101010111111111211222211112211212122112222211112221211221211111121212122122122112222111111111111111111111111111111", "positions_angstrom": [[5.554, 1.892, 6.134], [6.562, 4.452, 5.626], [10.26, 9.547, 7.571], [0.335, 1.472, 8.69], [4.855, 10.169, 7.498], [3.696, 0.195, 5.158], [9.271, 4.889, 11.631], [0.95, 10.071, 5.244], [1.034, 8.45, 14.993], [6.982, 8.707, 7.599], [5.445, 3.518, 6.428], [3.688, 8.496, 15.977], [4.573, 1.248, 11.066], [2.313, 3.588, 6.062], [0.058, 5.784, 7.837], [3.545, 7.113, 9.554], [4.554, 2.474, 18.155], [0.138, 5.9, 6.222], [1.889, 1.726, 8.294], [5.645, 6.09, 11.451], [4.656, 7.613, 8.403], [2.418, 6.086, 8.938], [3.23, 1.552, 18.348], [8.174, 3.81, 9.41], [2.177, 0.62, 5.618], [10.296, 10.442, 8.9], [2.655, 2.768, 12.058], [2.254, 0.187, 11.618], [0.386, 4.13, 9.753], [8.821, 9.131, 5.541], [3.919, 3.954, 5.97], [5.776, 3.847, 8.018], [0.394, 7.495, 5.872], [2.238, 0.575, 7.226], [6.264, 9.827, 5.358], [5.795, 0.264, 10.988], [7.304, 8.705, 5.986], [3.009, 1.518, 11.129], [0.871, 5.618, 9.225], [1.75, 2.254, 18.254], [8.85, 0.158, 9.565], [6.432, 5.526, 10.124], [2.925, 8.508, 10.109], [5.402, 0.676, 13.846], [7.601, 5.665, 6.068], [6.919, 4.729, 8.822], [8.58, 0.884, 10.99], [5.827, 10.161, 12.55], [7.612, 5.646, 7.69], [4.158, 6.327, 10.825], [9.173, 5.46, 5.621], [2.63, 6.532, 14.12], [2.057, 3.175, 7.609], [10.387, 9.056, 6.028], [0.613, 9.591, 10.012], [5.102, 0.3, 6.014], [1.41, 7.519, 13.71], [5.566, 8.991, 8.364], [3.788, 0.818, 14.076], [1.816, 9.249, 11.02], [9.438, 3.757, 10.429], [7.103, 7.134, 5.531], [8.849, 7.558, 11.672], [1.957, 2.213, 5.195], [9.93, 6.401, 11.749], [1.336, 4.87, 5.712], [5.782, 9.59, 9.878], [8.757, 10.43, 12.28], [5.796, 2.212, 13.441], [0.418, 6.581, 10.463], [2.763, 1.792, 9.585], [7.024, 1.284, 10.843], [4.884, 2.84, 20.405], [10.175, 7.275, 20.371], [1.421, 6.951, 22.206], [1.329, 7.194, 24.31], [8.417, 7.616, 18.409], [8.25, 6.971, 22.156], [8.329, 5.828, 25.786], [10.08, 4.529, 25.415], [4.832, 1.945, 24.313], [4.832, 5.825, 25.782], [10.022, 5.656, 21.654], [8.397, 1.749, 22.115], [10.135, 0.704, 21.626], [1.548, 8.083, 20.376], [6.578, 9.778, 25.412], [6.582, 4.532, 25.413], [6.63, 1.632, 20.09], [8.178, 8.003, 20.355], [6.578, 8.305, 24.02], [4.809, 4.251, 22.003], [1.328, 1.943, 24.314], [1.144, 4.542, 21.362], [1.328, 8.634, 25.835], [8.327, 0.576, 25.789], [4.845, 7.677, 20.137], [9.933, 1.686, 17.721], [10.077, 9.779, 25.413], [3.08, 3.054, 24.028], [10.08, 3.055, 24.027], [8.326, 8.634, 25.832], [4.833, 3.385, 25.839], [1.109, 9.847, 21.223], [8.202, 2.851, 18.179], [4.84, 6.83, 22.085], [8.367, 4.379, 21.932], [4.826, 0.576, 25.785], [10.08, 8.305, 24.023], [3.079, 8.306, 24.023], [6.499, 4.077, 20.106], [8.329, 7.193, 24.308], [3.025, 5.353, 21.708], [9.355, 4.793, 19.67], [4.828, 7.193, 24.308], [3.08, 4.529, 25.415], [9.905, 1.731, 19.852], [1.33, 5.824, 25.783], [8.75, 9.747, 21.174], [6.534, 5.374, 21.773], [6.165, 7.512, 11.99], [1.375, 1.667, 22.201], [1.928, 9.349, 16.695], [1.236, 2.563, 14.604], [8.33, 3.386, 25.839], [6.345, 9.061, 19.956], [10.077, 5.776, 23.827], [4.665, 1.559, 22.108], [8.33, 1.942, 24.315], [4.747, 7.457, 18.136], [1.329, 3.383, 25.842], [3.072, 0.527, 23.828], [6.214, 0.146, 15.109], [3.079, 5.778, 23.828], [10.075, 0.527, 23.83], [2.925, 0.387, 21.708], [4.829, 8.633, 25.836], [6.576, 0.527, 23.828], [8.234, 3.003, 20.345], [3.535, 9.102, 20.897], [1.326, 0.574, 25.787], [6.581, 5.777, 23.825], [6.582, 3.056, 24.026], [3.078, 9.78, 25.413], [8.961, 1.986, 15.637], [0.565, 0.364, 16.448], [7.637, 8.581, 13.017], [6.831, 1.974, 16.739], [2.971, 6.622, 20.102], [5.652, 5.012, 12.684], [3.246, 2.864, 14.026], [3.861, 6.37, 15.888], [7.122, 3.8, 13.63], [8.557, 0.104, 17.621], [3.223, 0.23, 17.416], [10.462, 3.63, 17.211], [1.403, 8.549, 18.369], [6.635, 6.587, 20.172], [6.92, 8.076, 16.101], [3.422, 1.208, 19.947], [8.105, 5.397, 17.961], [10.392, 0.972, 14.475], [9.432, 2.288, 11.16], [9.436, 6.116, 16.447], [1.468, 4.36, 18.887], [2.136, 5.476, 16.787], [0.391, 4.837, 15.58], [6.65, 0.121, 21.539], [5.476, 9.219, 17.14], [1.554, 8.414, 12.367], [8.879, 8.642, 16.66], [0.18, 6.494, 13.219], [6.584, 3.866, 15.648], [3.307, 4.041, 20.048]]}, "structure_after_r2SCAN": {"cell_angstrom": [10.5, 10.5, 31.0], "elements": "O O O O O O O O O O Si O O Si O Si O Si Si Si O O Si O Si Si O O O O O O O O O Si Si Si Si O O O O Si Si Si Si O O O O O O Si O Si Si Si O Si Si O O O Si O O O O O O O Hf O O Hf O O O Hf Hf O Hf O Hf Hf Hf Hf O Hf O O Hf O O O Hf Hf Hf O O O O O O O O O O O O Hf Hf O Hf Hf O O O Hf O O Hf O O O O O Hf O O O O O O Hf O O Hf O O O O Hf O O Bi Bi O O Bi Bi Bi O O O O O O O Bi Bi O O Bi O Bi Bi Bi O Bi O O O", "tags": "000000101001100110010111001110000001011111110011010100101011101010111111111211222211112211212122112222211112221211221211111121212122122122112222111111111111111111111111111111", "positions_angstrom": [[5.554, 1.892, 6.134], [6.562, 4.452, 5.626], [10.26, 9.547, 7.571], [0.335, 1.472, 8.69], [4.855, 10.169, 7.498], [3.696, 0.195, 5.158], [9.204, 4.901, 11.587], [0.95, 10.071, 5.244], [1.095, 8.444, 14.769], [6.982, 8.707, 7.599], [5.445, 3.518, 6.428], [3.787, 8.299, 15.68], [4.638, 1.348, 11.066], [2.313, 3.588, 6.062], [0.058, 5.784, 7.837], [3.552, 7.105, 9.538], [4.624, 2.393, 17.795], [0.138, 5.9, 6.222], [1.889, 1.726, 8.294], [5.563, 5.88, 11.476], [4.656, 7.613, 8.403], [2.395, 6.1, 8.951], [3.272, 1.456, 17.958], [8.171, 3.799, 9.38], [2.177, 0.62, 5.618], [10.296, 10.442, 8.9], [2.647, 2.787, 11.976], [2.338, 0.171, 11.572], [0.395, 4.152, 9.762], [8.821, 9.131, 5.541], [3.919, 3.954, 5.97], [5.776, 3.847, 8.018], [0.394, 7.495, 5.872], [2.238, 0.575, 7.226], [6.264, 9.827, 5.358], [5.802, 0.289, 10.947], [7.304, 8.705, 5.986], [3.053, 1.528, 11.087], [0.85, 5.643, 9.227], [1.849, 2.21, 17.744], [8.861, 0.159, 9.584], [6.425, 5.542, 10.113], [2.971, 8.542, 10.004], [5.268, 0.448, 13.778], [7.601, 5.665, 6.068], [6.919, 4.729, 8.822], [8.63, 0.89, 11.022], [5.71, 10.041, 12.428], [7.612, 5.646, 7.69], [4.134, 6.302, 10.812], [9.173, 5.46, 5.621], [2.47, 6.308, 14.028], [2.057, 3.175, 7.609], [10.387, 9.056, 6.028], [0.635, 9.607, 10.005], [5.102, 0.3, 6.014], [1.413, 7.431, 13.548], [5.566, 8.991, 8.364], [3.68, 0.733, 13.962], [1.882, 9.252, 10.95], [9.434, 3.773, 10.403], [7.103, 7.134, 5.531], [8.638, 7.536, 11.596], [1.957, 2.213, 5.195], [9.785, 6.449, 11.652], [1.336, 4.87, 5.712], [5.805, 9.602, 9.857], [8.85, 10.514, 12.338], [5.861, 1.959, 13.631], [0.295, 6.634, 10.387], [2.825, 1.738, 9.534], [7.062, 1.275, 10.897], [4.857, 2.66, 20.13], [10.141, 7.021, 19.95], [1.384, 6.746, 21.816], [1.278, 6.94, 23.924], [8.366, 7.458, 17.983], [8.221, 6.725, 21.758], [8.277, 5.574, 25.4], [10.028, 4.275, 25.029], [4.78, 1.691, 23.927], [4.78, 5.571, 25.396], [9.986, 5.409, 21.278], [8.35, 1.492, 21.732], [10.09, 0.469, 21.214], [1.497, 7.859, 19.99], [6.526, 9.524, 25.026], [6.53, 4.278, 25.027], [6.558, 1.391, 19.733], [8.139, 7.761, 19.921], [6.526, 8.051, 23.634], [4.777, 4.039, 21.683], [1.277, 1.689, 23.928], [1.14, 4.307, 21.081], [1.276, 8.38, 25.449], [8.276, 0.322, 25.403], [4.798, 7.431, 19.743], [9.78, 1.433, 17.286], [10.026, 9.525, 25.027], [3.028, 2.8, 23.642], [10.028, 2.801, 23.641], [8.274, 8.38, 25.446], [4.781, 3.131, 25.453], [1.066, 9.634, 20.8], [8.057, 2.622, 17.839], [4.781, 6.613, 21.685], [8.327, 4.129, 21.606], [4.774, 0.322, 25.399], [10.028, 8.051, 23.637], [3.028, 8.052, 23.637], [6.471, 3.851, 19.787], [8.277, 6.939, 23.922], [2.987, 5.15, 21.354], [9.36, 4.503, 19.377], [4.777, 6.939, 23.922], [3.029, 4.275, 25.029], [9.866, 1.526, 19.464], [1.278, 5.57, 25.397], [8.692, 9.516, 20.737], [6.527, 5.166, 21.401], [6.055, 7.118, 12.38], [1.321, 1.428, 21.811], [2.073, 9.257, 16.398], [1.294, 2.516, 14.461], [8.278, 3.132, 25.453], [6.278, 8.834, 19.506], [10.025, 5.522, 23.441], [4.606, 1.324, 21.743], [8.278, 1.688, 23.928], [4.752, 7.061, 17.726], [1.277, 3.129, 25.456], [3.02, 0.273, 23.442], [6.018, -0.291, 14.959], [3.028, 5.524, 23.442], [10.023, 0.273, 23.443], [2.875, 0.174, 21.302], [4.777, 8.379, 25.45], [6.525, 0.273, 23.442], [8.198, 2.766, 20.018], [3.499, 8.895, 20.494], [1.274, 0.32, 25.401], [6.529, 5.523, 23.439], [6.53, 2.802, 23.639], [3.026, 9.526, 25.027], [9.037, 1.742, 15.265], [0.635, 0.21, 16.219], [7.461, 8.487, 13.072], [6.507, 1.907, 16.599], [2.918, 6.401, 19.707], [5.523, 4.577, 12.476], [3.285, 2.83, 13.936], [3.982, 6.158, 15.742], [7.117, 3.59, 13.522], [8.589, -0.134, 17.312], [3.403, 0.132, 17.054], [10.222, 3.635, 16.869], [1.471, 8.371, 17.996], [6.589, 6.378, 19.806], [7.069, 7.78, 15.56], [3.38, 1.082, 19.55], [8.421, 5.026, 17.464], [10.534, 0.815, 14.16], [9.456, 2.315, 11.133], [9.734, 6.156, 16.118], [1.486, 4.19, 18.543], [2.263, 5.123, 16.544], [0.549, 4.732, 15.204], [6.599, -0.151, 21.144], [5.676, 8.892, 16.776], [1.692, 8.314, 12.229], [9.046, 8.382, 16.284], [0.063, 6.576, 13.094], [6.576, 3.802, 15.55], [3.304, 3.859, 19.678]]}, "run_times": ["melt and quench of 2 cells with the learned potential PET-MAD, 64 runs (174 atoms): 2,103 to 5,799 s each on 4 vCPUs (AMD EPYC, Intel Xeon).", "r²SCAN relaxation, 127 runs (174 atoms): 125 to 728 s each on 16 vCPUs (AMD EPYC, Intel Xeon).", "HSE06 single point, 4 runs (174 atoms): 515 to 901 s each on 16 vCPUs (AMD EPYC)."]}